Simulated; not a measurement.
{"formula": "SrScPd2Al4", "space_group": "Amm2", "property": "Bader charges", "method": {"name": "r²SCAN, with Bader's analysis of the density", "program": "our DFT code", "known_error": "In our tests on over 100 crystals, our DFT code's and VASP's mean charges of an element differed by 0.01 e in the median, and by about 0.3 e at most, in perchlorates, where our DFT code's match a calculation with all the electrons."}, "notes": ["Sites are numbered by element in the order of the structure's list, and are given only where an element's atoms differ by 0.05 e or more.", "A Bader charge is not an oxidation state: in a salt it's usually smaller, and in an alloy it also counts how the atoms share the space.", "Our own script averages the atoms' charges, and gives any maximum of the density on a bond between two like atoms of a non-metal or metalloid to those atoms.", "Electrons between the atoms, as in an electride, count as an atom's unless the density has a maximum there."], "values": {"mean_charges_e": {"Sr": 1.27, "Sc": 1.54, "Pd": -3.04, "Al": 0.81}, "charges_of_unlike_sites_e": {"Pd1": -2.54, "Pd2": -3.53, "Al1": 0.66, "Al2": 0.97}, "mean_basin_volumes_Å3": {"Sr": 17.4, "Sc": 13.2, "Pd": 31.8, "Al": 15.1}}, "structure": {"cell": {"a": 7.162, "b": 4.249, "c": 10.163}, "sites": [["Sr", "2a", 0, 0, 0], ["Sc", "2b", 0.5, 0, 0.1277], ["Pd", "2a", 0, 0, 0.2785], ["Pd", "2b", 0.5, 0, 0.8523], ["Al", "4c", 0.2076, 0, 0.714], ["Al", "4c", 0.3141, 0, 0.4078]], "relaxed_in": "r²SCAN", "starting_structure": "a calculated one from the Open Quantum Materials Database"}, "ground_state": {"method": "r²SCAN", "program": "our DFT code", "energy_above_hull_meV_per_atom": 91, "magnetic_order": "none"}, "run_times": {"this_property": ["Our DFT code, r²SCAN single point with Bader charges (8 atoms, 600 k-points): 34 s on 4 vCPUs (AMD EPYC)."]}}